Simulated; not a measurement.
{"formula": "Ir2MnAl", "space_group": "Fm-3m", "property": "optical response and colour of a metal", "method": {"name": "r²SCAN", "program": "dft", "known_error": "In our tests on 21 metals, its reflectance near 633 nm missed the measured one by 4 percentage points in the median, but by 19 to 28 in copper, TiN and AuAl₂, and in an earlier test by 38 in VN."}, "notes": ["The spectrum is that of independent particles, without local fields or spin–orbit coupling. The free electrons' damping isn't calculated, but taken as 0.1 eV. The transitions between bands are smeared by 0.1 eV, and their lifetimes, which would smooth peaks and dips, are left out.", "A reflectance is a flat surface's at normal incidence, and the colour is that of its mirror reflection in daylight. They and ε are means over polarisations. The film is free-standing and has that mean ε, and the sunlight is AM1.5G. The sphere is far smaller than the wavelength, and a value for a range is a mean over photon energy. The dip is the lowest clear local minimum from 390 to 750 nm, and its place is only rough.", "These are the figures of the magnetic order that is given, and can change much with that order. The plasma energy and colour can be far off if the moments are false. Its magnetic order, with its orbitals, has less symmetry than the structure, and so adds to any difference between polarisations. Domains, or warmth, would average that part out.", "The lowest plasmon is taken as the first energy at which ε₁ rises through zero with an ε₂ under 2, or under 5 if that zero is sharp. The strongest peak of energy loss can lie far higher. Over 8 eV ε₁ often grazes zero, so the plasmon can be many eV wide, and another zero could have counted. Its energy hasn't been tested against measurement.", "The remaining notes are on the crystal's structure and ground state.", "r²SCAN can give a metal moments that are too large, or that the real one lacks, and can choose the wrong order."], "caution": "The crystal's structure or ground state is in some doubt; see the notes after the results.", "structure": {"cell": {"a": 6.032}, "sites": [["Ir", "8c", 0.25, 0.25, 0.25], ["Mn", "4a", 0, 0, 0], ["Al", "4b", 0.5, 0.5, 0.5]], "relaxed_in": "r²SCAN", "starting_structure": "a calculated one from the Materials Project"}, "values": {"unscreened_plasma_energy_of_free_electrons_eV": 4.55, "polarisation_of_plasmon_and_onset": "in the direction in which the crystal conducts best", "lowest_plasmon_eV": 20.19, "interband_onset_eV": null, "reflectance_percent": {"450 nm": 49, "550 nm": 49, "633 nm": 50, "650 nm": 50}, "permittivity_at_633_nm": {"ε1": 8.8, "ε2": 21}, "dip_in_reflectance": {"wavelength_nm": 500, "reflectance_percent": 47}, "interband_ε2": {"0.5 eV": 24, "0.75 eV": 20, "1 eV": 15, "1.25 eV": 18, "1.5 eV": 18, "2 eV": 21, "3 eV": 20, "5 eV": 11}, "colour_CIELAB": {"L*": 75, "a*": 2, "b*": 0, "C*": 2}, "sunlight_absorbed_by_an_opaque_piece_percent": 48, "daylight_through_a_10_nm_film_percent": 23, "width_of_hyperbolic_range_eV": null, "absorption_of_a_small_sphere_in_water_um2_per_um3": {"400 to 700 nm": 11, "700 to 1350 nm": 5.8}, "mean_interband_ε2_from_800_to_2500_nm": 19}, "ground_state": {"method": "r²SCAN", "program": "dft", "energy_above_hull_meV_per_atom": 18, "magnetic_order": "antiferromagnetic"}, "notes_on_the_results": {"notes": ["The free electrons' plasma energy is 4.55 eV (4.8 at 44° from a, 4.8 at 35° from b and 3.9 at 55° from a). The plasmon is given for light polarised in the direction in which the crystal conducts best. That polarisation's ε₁ first rises through zero at 1.07 eV, but with an ε₂ of 18 that is too damped to count as a plasmon. The lowest zero that is sharp, or has little loss, is the plasmon at 20.19 eV.", "Up to 8 eV, the mean ε₂ of the transitions between bands has local peaks of 21 at 2.0 eV, 17 at 4.3 eV and 8.9 at 6.3 eV. For light polarised in the direction in which the crystal conducts best, the ε₂ of the transitions between bands is already over 1 at 0.3 eV, the lowest energy that is looked at, so no onset is given. A clear window, in which it stays under 1 just above the plasmon, is looked for only where the plasmon lies under 5 eV.", "The absorption of a small sphere of it in water has no strong, clear peak between 0.5 and 5 eV, but rises to 49 μm² per μm³ by 5 eV. The sphere's plasmon needs ε₁ near −3.5 and a small ε₂.", "From 3.33 eV to 3.56 eV, ε₁ is negative for one polarisation and positive for another, and that is the widest of several such stretches. But to count as hyperbolic it has to be larger in size than ε₂ in both, and no such range is 0.05 eV wide. Within that stretch it comes nearest at 3.48 eV, where ε is −0.76 + 14i at 35° from c and 1.2 + 14i at 55° from c.", "The order of its spins splits polarisations that the structure makes alike, so its contrast between polarisations and any hyperbolic range may owe something to that order, and aren't given as values.", "The remaining notes are on the crystal's structure and ground state.", "In its magnetic order, a distortion shifts atoms by up to 0.01 Å, which is averaged out in the structure that is given."]}, "run_times": {"this_property": ["r²SCAN single point with independent-particle optics (8 atoms, 864 k-points, 118 bands, k·p interpolation between the k-points, spin-polarised): 3.3 min on 4 vCPUs (AMD EPYC)."]}}